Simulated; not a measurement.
{"formula": "AgCuZrS3", "space_group": "Cmcm", "property": "band gap", "method": {"name": "HSE06, without phonons or spin–orbit coupling, but for the values that name the coupling", "program": "dft", "known_error": "In our tests on nine compounds of Cu with an early transition metal, HSE06 was usually too wide, by 0.3 eV on average, and in two such oxides of Ag it was within 0.25."}, "notes": ["Coordinates of k are in the reciprocal axes of the conventional cell."], "values": {"band_gap_eV": 1.4, "gap_type": "direct", "valence_top_at": "zone-boundary point k = (0, 1, 0)", "conduction_bottom_at": "zone-boundary point k = (0, 1, 0)", "least_direct_gap_eV": 1.4, "band_gap_with_spin_orbit_eV": 1.4}, "structure": {"cell": {"a": 3.667, "b": 12.4, "c": 9.84}, "sites": [["Ag", "4c", 0, 0.2382, 0.25], ["Cu", "4c", 0, 0.5346, 0.25], ["Zr", "4a", 0, 0, 0], ["S", "4c", 0, 0.9161, 0.25], ["S", "8f", 0, 0.3631, 0.5591]], "relaxed_in": "r²SCAN", "starting_structure": "a calculated one from the Open Quantum Materials Database"}, "ground_state": {"method": "r²SCAN", "program": "dft", "energy_above_hull_meV_per_atom": 31, "band_gap_eV": 0.78, "magnetic_order": "none"}, "notes_on_the_results": {"notes": ["Spin–orbit coupling doesn't change the gap in r²SCAN on this structure, and so is taken not to change HSE06's."]}, "run_times": {"this_property": ["HSE06 single point with band energies (12 atoms, 96 k-points, bands at 2 k-points): 27 s on 16 vCPUs (AMD EPYC).", "r²SCAN+SOC single point with band energies (12 atoms, 80 k-points, with a search for the band edges over many further k-points): 13 s on 16 vCPUs (AMD EPYC).", "Together these used 11 vCPU-minutes.", "Of these, the runs added for a study of the band edges with spin–orbit coupling (methods run: r²SCAN+SOC) used 3.5 vCPU-minutes.", "A calculation may also rest on runs that weren't added for it."]}}